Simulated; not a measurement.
{"formula": "SrCa2P2", "space_group": "P-3m1", "property": "point defect", "of": {"defect": "La on Ca's site"}, "method": {"name": "DD-RSH-CAM supercell at one k-point, with the atoms held where r²SCAN+rVV10 left them after a search in PBEsol, and corrected for its size", "program": "VASP 6.6.1, with our DFT code for the band gap and the permittivities, and pydefect 0.10.1 for the correction", "known_error": "Seventeen donors' levels were 0.19 eV from measured ones on average, but the six deeper than 0.1 eV were 0.4 off and the worst 1.7."}, "notes": ["Charges from +1 to −1 were calculated, in a supercell of 50 atoms whose images lie 11.0 Å apart. There, at one mean-value k-point, away from Γ, VASP relaxed eight defect structures with PBEsol, and then, with r²SCAN+rVV10, the best at each charge that the defect held. A relaxation stops, often at its first step in the second functional, once it is predicted to gain under 4 meV more in the first or 8 meV in the second, and that gain is counted. One that runs out of steps may have up to 50 meV left. The size correction (after Kumagai and Oba) uses a static permittivity of 12.0 to 14.9 by axis.", "VASP then ran DD-RSH-CAM on three of the defect's structures and on the perfect cell, with the atoms held. Those are the states that were stable in r²SCAN or might become so, with any other spin that lay lowest in PBEsol but that neither of the two could hold, and the hybrid hasn't tested any other charge. The valence-band top is the perfect cell's highest level, moved by r²SCAN's step from its k-point to the true top, and the gap of 2.7 eV is DD-RSH-CAM's by our DFT code. DD-RSH-CAM's share of exact exchange falls from 100% at short range to 16% at long range, which is the inverse of the crystal's electronic permittivity, and is half way between at 0.4 Å.", "Only the nearest neighbours are listed, so longer bonds may be left out.", "The remaining notes are on the crystal's structure and ground state.", "The gap in r²SCAN+rVV10 is typically 20 to 30% too narrow, by our tests."], "caution": "Some of these results are doubtful; see the notes after them.", "values": {"host_band_gap_eV": 2.68, "stable_charges": [1, 0], "transition_levels": [{"charges": "+1/0", "above_valence_band_eV": null, "below_conduction_band_eV": null}]}, "structure": {"cell": {"a": 4.689, "c": 7.435}, "sites": [["Sr", "1a", 0, 0, 0], ["Ca", "2d", "1/3", "2/3", 0.3532], ["P", "2d", "1/3", "2/3", 0.7555]], "relaxed_in": "r²SCAN+rVV10", "starting_structure": "a calculated one from the Alexandria database"}, "ground_state": {"method": "r²SCAN+rVV10", "program": "our DFT code", "energy_above_hull_meV_per_atom": 0, "magnetic_order": "none"}, "notes_on_the_results": {"notes": ["A carrier that is widely spread in r²SCAN isn't shown to be localised in the hybrid. In so small a cell its exchange with itself and the size correction then make its level too deep, so that isn't settled.", "As the Fermi level rises through the gap, the defect's charge goes from +1 to 0. (+1/0) isn't settled, and came out 2.32 eV above the valence-band top and 0.36 eV below the conduction-band bottom. No negative state was found to be stable in the gap (though the crossing (0/−1) lies only 0.03 eV inside the conduction band).", "Counting from the valence-band top, the study from r²SCAN+rVV10's energies, in HSE06's gap of 2.3 eV, has (+1/0) not settled.", "At a charge of +1, it has 4 P at 2.83 to 2.95 Å, where Ca had 4 P at 2.83 to 2.99 Å. At a charge of 0, with one unpaired electron, it has 4 P at 2.84 to 3.02 Å and 1 Ca at 3.46 Å, where Ca had 4 P at 2.83 to 2.99 Å and 1 Ca at 3.48 Å.", "At a charge of 0 the structure wasn't relaxed in the hybrid, and may spread the electron too far in so polar a crystal, so its level may be deeper.", "Where La has a partly filled d or f shell, its levels are less sure, since its structures and spins come from semilocal functionals, and a hybrid too can misplace such a shell. At a charge of −1 the extra electrons spread widely from each of the search's usual starting structures that settled in PBEsol, whose conduction band lies too low. So three distorted starting structures were relaxed again at a k-point where that band lies 0.22 eV higher. None gave a settled structure with those electrons localised in the gap. A DX centre isn't ruled out."]}, "run_times": {"this_property": ["Our DFT code, r²SCAN DFPT permittivity and Born charges with their ground state (5 atoms, 144 k-points, further k-points of its own for the field's response): 12 s on 4 vCPUs (AMD EPYC).", "Our DFT code, RPA@r²SCAN dielectric matrix at one q-point with its ground state (5 atoms, 9 k-points, 1,271 empty bands, 150 eV screening cutoff): 33 s on 16 vCPUs (Intel Xeon).", "Our DFT code, DD-RSH-CAM single point (5 atoms, 75 k-points): 11 s on 16 vCPUs (Intel Xeon).", "Our DFT code, DD-RSH-CAM's screened stand-in single point with band energies (5 atoms, 75 k-points, bands at 4 k-points): 25 s on 16 vCPUs (AMD EPYC).", "Our DFT code, r²SCAN single point, 2 runs (5 atoms): 5 s (75 k-points) and 7 s (320 k-points) on 4 vCPUs (AMD EPYC).", "Our DFT code, r²SCAN single point with band energies, 2 runs (5 atoms, 75 k-points): 5 s (bands at 21 k-points) and 9 s (bands at 68 k-points) on 4 vCPUs (AMD EPYC).", "Our DFT code, HSE06 single point with band energies (5 atoms, 75 k-points, bands at 4 k-points): 29 s on 16 vCPUs (AMD EPYC).", "Our DFT code, r²SCAN single point with band energies (5 atoms, 144 k-points, bands at 4 k-points): 7 s on 4 vCPUs (AMD EPYC).", "Our DFT code, r²SCAN DFPT Γ-point phonons, permittivity and Born charges with their ground state (5 atoms, 144 k-points, further k-points of its own for the field's response): 12 s on 16 vCPUs (AMD EPYC).", "pydefect, finite-size charge corrections, 17 runs: 2 to 3 s each on 4 vCPUs (AMD EPYC), summing to 35 s.", "Its runs, timed or not, include those on the perfect crystal, and the semilocal search for the defect's structures."]}}